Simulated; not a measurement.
{"formula": "Rb3Np2S7", "space_group": "Cmmm", "property": "band gap", "method": {"name": "HSE06, without phonons or spin–orbit coupling", "program": "dft", "known_error": "In our tests HSE06 left no gap in two magnets that are measured to have one of about 1 eV or more."}, "notes": ["The calculation keeps the crystal's symmetry, so it could miss a gap that needs orbitals or charges to order, or atoms to pair.", "The remaining notes are on the crystal's structure and ground state.", "A partly filled 5f shell has several states in r²SCAN, and a calculation can end in one that is up to 0.1 eV per atom above the lowest, with another gap and another ranking of the magnetic orders.", "The ground state's moments on neptunium are the spins alone, without the orbital moments that spin–orbit coupling brings. The real moments on neptunium, and their order, may be quite different, or they may vanish.", "r²SCAN puts the filled 5f levels of neptunium too high and the empty ones too low, which can close a gap.", "r²SCAN+rVV10 can give a metal moments that are too large, or that the real one lacks, and can choose the wrong order."], "structure": {"cell": {"a": 5.188, "b": 25.1, "c": 5.151}, "sites": [["Rb", "2a", 0, 0, 0], ["Rb", "4i", 0, 0.1918, 0], ["Np", "4j", 0, 0.3973, 0.5], ["S", "2c", 0.5, 0, 0.5], ["S", "4i", 0, 0.3995, 0], ["S", "4j", 0, 0.1005, 0.5], ["S", "4j", 0, 0.3, 0.5]], "relaxed_in": "r²SCAN+rVV10", "starting_structure": "a calculated one from the Alexandria database"}, "values": {"band_gap_eV": 0.0}, "ground_state": {"method": "r²SCAN+rVV10", "program": "dft", "energy_above_hull_meV_per_atom": 133, "band_gap_eV": 0.0, "band_gap_with_spin_orbit_eV": 0.0, "magnetic_order": "antiferromagnetic"}, "notes_on_the_results": {"notes": ["The remaining notes are on the crystal's structure and ground state.", "Spin–orbit coupling takes the ground state's density of states at the Fermi level from 0.16 to 0.22 per eV per atom."]}, "run_times": {"this_property": ["HSE06 single point with band energies (12 atoms, 60 k-points, bands at 7 k-points, spin-polarised): 51 min on 16 vCPUs (Intel Xeon).", "HSE06 single point with band energies (12 atoms, 60 k-points, bands at 7 k-points, spin-polarised): 9.2 min on 32 vCPUs (Intel Xeon).", "PBEsol+U single point, 4 runs (12 atoms, 9 k-points, spin-polarised): 16 to 91 s each on 4 vCPUs (Intel Xeon), summing to 3.3 min.", "PBEsol+U search for the lowest filling of the orbitals (12 atoms, 9 k-points, spin-polarised, light settings): 81 s on 4 vCPUs (Intel Xeon).", "Together these used 19 vCPU-hours."]}}